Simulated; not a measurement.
{"formula": "VPd8Al2", "space_group": "C2/m", "property": "relaxed structure and formation energy", "method": {"name": "r²SCAN", "program": "dft", "known_error": "On magnetic metals in our tests, it missed measured formation enthalpies by 0.08 eV per atom and volumes by 2% on average. Its competing phases and elements may have used any of our builds. Put on one zero, their energies agreed within 0.13 meV per atom in nine of ten, but about one magnetic run in fifty ended in another state."}, "notes": ["A learned potential took the relaxation's first steps, and DFT finished it. No distortion of lower symmetry was looked for, except any that an order of spins or orbitals brings, so the crystal may be unstable against one.", "The hull is built from a list of measured and predicted phases of these elements, in the same method. Most of those were relaxed by a learned potential and then loosely by DFT, which in a few left the potential's cell as it was.", "In our tests the cohesive energies of 22 transition metals missed by 0.4 eV per atom on average, and a compound carries its elements' errors in proportion.", "The states at the Fermi level are averaged over about 0.1 eV.", "A label such as Pd1 counts that element's sites, in the structure's order.", "The formation energy is relative to bcc V, fcc Pd (ferromagnetic in r²SCAN, unlike the real metal; the moments lower that metal by about 10 meV per Pd atom) and fcc Al.", "Our list of phases has no other structure of this formula, so none was compared.", "r²SCAN can give a metal moments that are too large, or that the real one lacks, and can choose the wrong order."], "values": {"formation_energy_eV_per_atom": -0.526, "energy_above_hull_meV_per_atom": 40, "cohesive_energy_eV_per_atom": 4.59, "band_gap_eV": 0.0, "states_at_fermi_level_per_eV_per_atom": 0.44, "unenhanced_sommerfeld_coefficient_mJ_per_K2_per_mol_of_atoms": 1.03, "density_g_per_cm3": 9.9, "volume_Å3_per_atom": 14.58, "magnetic_order": "antiferromagnetic", "kind_of_order_is_decided_in_this_method": true, "net_moment_μB_per_formula_unit": 0.0, "dimensions_of_bonding": 3, "is_polar": false, "nearest_neighbours_Å": {"Pd–Al": 2.5, "V–Pd": 2.58}, "neighbours": {"V": "12 Pd at 2.58 to 2.86 Å [cuboctahedron]", "Pd1": "3 Al (2 at 2.56 and 1 at 2.75 Å), 8 Pd at 2.73 to 3.07 Å and 1 V at 2.74 Å", "Pd2": "3 Al (1 at 2.50 and 2 at 2.81 Å), 1 V at 2.58 Å and 8 Pd at 2.73 to 2.77 Å [cuboctahedron]", "Pd3": "3 Al (1 at 2.61 and 2 at 2.64 Å), 7 Pd at 2.74 to 2.84 Å and 2 V at 2.86 Å", "Pd4": "1 Al at 2.59 Å, 9 Pd at 2.72 to 2.95 Å and 2 V at 2.79 Å [cuboctahedron]", "Al": "10 Pd at 2.50 to 2.81 Å"}, "shortest_distances_of_other_pairs_Å": {"Al–Al": 3.14, "V–Al": 3.71}, "lowest_mixture_of_other_formulas": [{"formula": "Pd5Al2", "space_group": "Pnma", "share_of_atoms": 0.636, "formation_energy_eV_per_atom": -0.731, "structure_is_by_analogy": true}, {"formula": "VPd3", "space_group": "I4/mmm", "share_of_atoms": 0.364, "formation_energy_eV_per_atom": -0.278, "structure_is_from": "the Materials Project"}], "energy_above_that_mixture_meV_per_atom": 40}, "structure": {"cell": {"a": 13.566, "b": 4.038, "c": 6.227, "beta": 109.87}, "sites": [["V", "2a", 0, 0, 0], ["Pd", "4i", 0.1059, 0, 0.4621], ["Pd", "4i", 0.1769, 0, 0.9288], ["Pd", "4i", 0.3487, 0, 0.7903], ["Pd", "4i", 0.4598, 0, 0.2676], ["Al", "4i", 0.2836, 0, 0.3446]], "relaxed_in": "r²SCAN", "before_relaxation": {"source": "a calculated one from the Alexandria database", "space_group": "C2/m", "cell": {"a": 13.644, "b": 4.077, "c": 6.293, "beta": 110.79}, "sites": [["V", "2a", 0, 0, 0], ["Pd", "4i", 0.1074, 0, 0.4576], ["Pd", "4i", 0.1754, 0, 0.9286], ["Pd", "4i", 0.3485, 0, 0.7925], ["Pd", "4i", 0.4616, 0, 0.2658], ["Al", "4i", 0.286, 0, 0.3444]]}}, "run_times": {"relaxation_and_ground_state": ["The learned potential PET-OMat, first guess at the structure, which DFT may not use (11 atoms): 12 s on 4 vCPUs (AMD EPYC).", "r²SCAN single point, 2 runs (11 atoms): 11 s (225 k-points, light settings) and 20 s (72 k-points, spin-polarised) on 4 vCPUs.", "r²SCAN single point, 14 runs (spin-polarised): from 9 s (11 atoms, 240 k-points, light settings) to 91 s (22 atoms, 294 k-points) on 16 vCPUs, summing to 7.9 min.", "r²SCAN relaxation, 3 runs (spin-polarised): from 25 s (11 atoms, 243 k-points, 6 steps) to 3.3 min (22 atoms, 150 k-points, 7 steps) on 16 vCPUs (AMD EPYC), summing to 4.7 min.", "r²SCAN single point with band energies, 2 runs (22 atoms, 294 k-points, spin-polarised): 2.5 min (bands at 205 k-points) and 2.7 min (bands at 204 k-points) on 16 vCPUs (AMD EPYC).", "Together these used 4.8 vCPU-hours."]}}